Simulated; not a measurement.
{"formula": "Zr3CoRh2", "space_group": "Cmmm", "property": "magnetic ground state among collinear orders", "method": {"name": "r²SCAN", "program": "dft", "known_error": "On metals of V to Ni other than oxides and halides in our tests, it told rightly whether a magnet has a net moment or is an antiferromagnet in 82 of 96, made strong magnets' net moments 14% too large on average, and gave moments to 13 of 22 that have no magnetic order. Its competing phases and elements may have used any of our builds. Put on one zero, their energies agreed within 0.13 meV per atom in nine of ten, but about one magnetic run in fifty ended in another state."}, "notes": ["The moments are spins alone, and a site's is that within a sphere whose radius is about 0.4 of its atom's shortest bond.", "A label such as Zr2 counts that element's sites, in the structure's order.", "r²SCAN puts the magnetic metals Cr, Fe and Co too low in energy beside many of their compounds, so one that has been made can seem unstable, most of all where that element is among its competing phases.", "Plain r²SCAN's moments in the antiferromagnetic metals that we tested were about right where the measured ones are large, but 1 to 2 μB too high where those are about 2 μB or less. Plain r²SCAN also gives moments, small or large, to many metals that have no magnetic order."], "caution": "Some of these results are doubtful; see the notes after them.", "structure": {"cell": {"a": 4.585, "b": 13.793, "c": 6.576}, "sites": [["Zr", "4k", 0, 0, 0.2478], ["Zr", "8n", 0, 0.3315, 0.2451], ["Co", "4i", 0, 0.1678, 0], ["Rh", "2b", 0.5, 0, 0], ["Rh", "2c", 0.5, 0, 0.5], ["Rh", "4j", 0, 0.1652, 0.5]], "relaxed_in": "r²SCAN", "starting_structure": "a calculated one from the Alexandria database"}, "values": {"magnetic_order": "antiferromagnetic", "kind_of_order_is_decided_in_this_method": true, "net_moment_μB_per_formula_unit": 0.0, "site_moments_μB": {"Zr2": [0.05, -0.05], "Co": [1.67, -1.67]}, "list_of_orders": [{"order": "the ground state's order (spins opposed in none of the Co–Co pairs at 3.25 Å, none at 4.61 Å, all at 4.64 Å and all at 6.51 Å)", "energy_meV_per_magnetic_atom": -12.5}, {"order": "spins opposed in none of the Co–Co pairs at 3.25 Å, none at 4.61 Å, all at 4.64 Å and none at 6.51 Å", "energy_meV_per_magnetic_atom": -5.5}, {"order": "spins opposed in none of the Co–Co pairs at 3.25 Å, none at 4.61 Å, none at 4.64 Å and all at 6.51 Å", "energy_meV_per_magnetic_atom": -5.5}, {"order": "spins opposed in half of the Co–Co pairs at 3.25 Å, all at 4.61 Å, none at 4.64 Å and all at 6.51 Å", "energy_meV_per_magnetic_atom": -0.9}, {"order": "parallel spins", "energy_meV_per_magnetic_atom": 0}, {"order": "spins opposed in all of the Co–Co pairs at 3.25 Å, none at 4.61 Å, all at 4.64 Å and none at 6.51 Å", "energy_meV_per_magnetic_atom": 6.4}]}, "ground_state": {"method": "r²SCAN", "program": "dft", "energy_above_hull_meV_per_atom": 42}, "notes_on_the_results": {"notes": ["By their coarse meshes of k-points, the list's energies can be several meV off.", "Spins are parallel out to 4.59 Å, and opposed in all of the Co–Co pairs at 4.63 Å and in all at 6.52 Å.", "This is the lowest state found from 13 collinear starts. The list's distances and energies, per Co, are from rougher runs with fewer k-points, on the structure relaxed from parallel spins. With the two compared states relaxed and with the full k-points, this state lies 12.0 meV per Co below parallel spins. The list leaves out further states, from −0.8 up."]}}